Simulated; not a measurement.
{"formula": "NiCr2S4", "space_group": "C2/m", "property": "phonon spectrum", "method": {"name": "harmonic phonons by finite displacements in r²SCAN", "program": "The DFT code for the forces and phonopy 4.13 for the interpolation, with our own scripts for the force constants and sums", "known_error": "In our tests of r²SCAN on magnetic insulators, mostly with a U, the highest optical frequency at Γ, without any longitudinal shift, was typically 1% from the measured one and at worst 35% (17 crystals), and the entropy, which lacks the spins' part, up to 22% too low (4)."}, "notes": ["The force constants are from frozen waves at 14 distinct wavevectors, on a superlattice that is at least 13 Å across.", "The LO–TO splitting is from Born charges and ε∞ found by perturbation theory with PBEsol+U, on the crystal as relaxed in PBEsol+U, with a U of 2.8 eV on Cr and 6.2 eV on Ni, so the longitudinal modes and the highest frequency are less sure than the rest.", "The optical frequencies at Γ are without the shift of the longitudinal modes.", "The sums over the modes are given whether or not the crystal survives to each temperature, and leave out anharmonicity, thermal expansion and the spins' part.", "An instability between the calculated wavevectors could be missed, as could a weak one to a uniform strain.", "The Debye temperature is that of a Debye spectrum with the same mean frequency, and can lie far from the usual one, which rests on the sound waves.", "The dispersion's lines are in the reciprocal axes of the conventional cell, and run from Γ up to the wave that doubles the primitive cell. A point with * is interpolated, which is least sure for the lowest branches, and can make a real mode imaginary. At ζ = 0 the longitudinal modes have their shift for that direction.", "Wavevectors q are in the reciprocal axes of the conventional cell.", "The remaining notes are on the crystal's structure and ground state.", "A real form can lie above another if it is made at high pressure or temperature. DFT can also misrank two forms, as r²SCAN puts rutile above anatase, and hcp Co above bcc.", "A non-collinear magnetic order, of which none was calculated, may be lower.", "r²SCAN's large moments can open a gap in a chalcogenide or pnictide of Fe, Co or Ni that is really a metal, as FeSe is, though a real gap may also be over twice as wide.", "r²SCAN can choose the wrong magnetic order, or give one to a crystal that really has none."], "caution": "The crystal's structure or ground state is in some doubt; see the notes after the results.", "values": {"has_imaginary_modes": false, "highest_frequency_cm-1": 392, "optical_frequencies_at_gamma_cm-1": [128, 149, 153, 180, 202, 202, 229, 236, 240, 274, 300, 315, 332, 334, 338, 340, 368, 379], "highest_longitudinal_frequency_at_gamma_cm-1": 385, "frequencies_at_zone_boundary_cm-1": {"q = (1, 0, 0)": [74, 89, 106, 114, 136, 156, 174, 194, 207, 222, 249, 251, 280, 284, 320, 325, 331, 333, 338, 367, 392], "q = (1, 0, 1/2)": [77, 80, 119, 131, 136, 137, 151, 161, 219, 234, 238, 268, 282, 302, 313, 320, 333, 335, 337, 370, 371], "q = (0, 0, 1/2)": [90, 104, 112, 126, 132, 154, 163, 176, 182, 234, 238, 267, 274, 310, 320, 324, 331, 331, 335, 371, 382], "q = (1/2, 1/2, 0)": [125, 141, 151, 153, 170, 187, 193, 205, 226, 253, 263, 280, 282, 306, 318, 319, 321, 343, 346, 347, 356], "q = (1/2, 1/2, 1/2)": [128, 143, 146, 153, 170, 173, 193, 218, 222, 248, 257, 264, 268, 309, 322, 324, 329, 346, 346, 359, 364]}, "dispersion_cm-1": {"(ζ, 0, 0)": {"ζ = 0": [0, 0, 0, 128, 153, 156, 180, 202, 211, 229, 240, 248, 274, 300, 315, 332, 334, 338, 340, 368, 384], "ζ = 1/4*": [25, 28, 43, 125, 152, 154, 182, 201, 208, 227, 242, 248, 276, 298, 316, 332, 333, 337, 340, 368, 386], "ζ = 1/2": [47, 54, 83, 119, 140, 155, 188, 195, 204, 225, 245, 250, 280, 291, 318, 328, 332, 337, 338, 367, 389], "ζ = 3/4*": [65, 76, 111, 118, 125, 156, 183, 193, 205, 223, 248, 251, 282, 284, 319, 325, 331, 334, 338, 367, 392], "ζ = 1": [74, 89, 106, 114, 136, 156, 174, 194, 207, 222, 249, 251, 280, 284, 320, 325, 331, 333, 338, 367, 392]}, "(0, ζ, 0)": {"ζ = 0": [0, 0, 0, 128, 149, 153, 180, 202, 202, 236, 240, 264, 274, 300, 315, 334, 338, 340, 347, 368, 379], "ζ = 1/4*": [71, 95, 129, 156, 158, 173, 190, 205, 211, 237, 259, 275, 276, 302, 311, 328, 336, 342, 343, 362, 367], "ζ = 1/2": [128, 141, 141, 158, 170, 188, 192, 212, 217, 257, 262, 278, 285, 309, 316, 318, 321, 343, 345, 347, 357], "ζ = 3/4*": [106, 120, 123, 134, 153, 169, 188, 192, 200, 254, 258, 268, 272, 293, 321, 324, 332, 341, 343, 353, 373], "ζ = 1": [74, 89, 106, 114, 136, 156, 174, 194, 207, 222, 249, 251, 280, 284, 320, 325, 331, 333, 338, 367, 392]}, "(0, 0, ζ)": {"ζ = 0": [0, 0, 0, 128, 153, 153, 180, 202, 204, 229, 240, 241, 274, 300, 315, 332, 337, 340, 355, 368, 383], "ζ = 1/8*": [28, 33, 47, 126, 149, 152, 179, 195, 205, 229, 240, 245, 276, 300, 316, 330, 332, 342, 352, 369, 383], "ζ = 1/4*": [56, 63, 91, 123, 143, 147, 176, 181, 204, 230, 240, 254, 279, 303, 317, 323, 331, 341, 347, 370, 382], "ζ = 3/8*": [80, 88, 118, 122, 138, 145, 164, 174, 196, 233, 239, 262, 276, 309, 319, 320, 331, 337, 338, 371, 382], "ζ = 1/2": [90, 104, 112, 126, 132, 154, 163, 176, 182, 234, 238, 267, 274, 310, 320, 324, 331, 331, 335, 371, 382]}}, "density_of_states": {"bin_width_cm-1": 20, "percent_of_modes": [0, 0, 1, 1, 2, 4, 7, 8, 8, 5, 6, 2, 8, 9, 2, 8, 13, 10, 6, 1]}, "mean_frequency_cm-1": 243, "mean_frequency_by_element_cm-1": {"Ni": 153, "Cr": 228, "S": 274}, "debye_temperature_of_the_mean_frequency_K": 467, "widest_gap_cm-1": 0, "zero_point_energy_meV_per_atom": 45.3, "vibrational_free_energy_meV_per_atom": {"50 K": 45, "100 K": 43, "200 K": 32, "298 K": 11, "600 K": -94, "1000 K": -291}, "vibrational_entropy_J_per_K_mol_atoms": {"50 K": 1.2, "100 K": 5.7, "200 K": 16.2, "298 K": 24.5, "600 K": 40.8, "1000 K": 53.3}, "isochoric_heat_capacity_J_per_K_mol_atoms": {"50 K": 3.2, "100 K": 10.7, "200 K": 19.2, "298 K": 22.0, "600 K": 24.2, "1000 K": 24.7}, "isochoric_specific_heat_at_298_K_J_per_g_K": 0.53, "mean_on_site_force_constant_N_per_m": {"Ni": 90, "Cr": 183, "S": 152}, "rms_displacement_along_one_axis_at_298_K_Å": {"Ni": 0.087, "Cr": 0.073, "S": 0.076}, "rms_displacement_along_one_axis_at_0_K_Å": {"Ni": 0.046, "Cr": 0.042, "S": 0.047}, "rms_displacement_by_axis_at_298_K_Å": {"Ni": {"a": 0.087, "b": 0.09, "c": 0.089}, "Cr": {"a": 0.076, "b": 0.073, "c": 0.072}, "S": {"a": 0.079, "b": 0.075, "c": 0.073}}}, "structure": {"cell": {"a": 12.468, "b": 3.445, "c": 5.898, "beta": 116.99}, "sites": [["Ni", "2a", 0, 0, 0], ["Cr", "4i", 0.262, 0, 0.2818], ["S", "4i", 0.1208, 0, 0.4474], ["S", "4i", 0.3656, 0, 0.0214]], "relaxed_in": "r²SCAN", "starting_structure": "a measured one from the Crystallography Open Database"}, "ground_state": {"method": "r²SCAN", "program": "dft", "energy_above_hull_meV_per_atom": 10, "magnetic_order": "antiferromagnetic", "kind_of_order_is_decided_in_this_method": false}, "notes_on_the_results": {"notes": ["The zone's boundary is listed only where a wave doubles the cell. The softest mode there has 58% of its kinetic energy on Cr and 42% on S, and moves the atoms mostly along b. Cr moves furthest.", "The spectrum has no gap wider than 6 cm⁻¹.", "The forces are those of its calculated antiferromagnetic order at 0 K.", "The remaining notes are on the crystal's structure and ground state.", "The crystal lies 10 meV per atom above another structure of this formula, one from our own calculations in space group I4_1md.", "The magnetic order is undecided, since the lowest states are too close to rank with confidence."]}, "run_times": {"this_property": ["r²SCAN single point, 135 runs (spin-polarised): from 32 s (14 atoms, 256 k-points) to 13 min (56 atoms, 64 k-points) on 16 vCPUs, summing to 9.6 h.", "PBEsol+U single point (14 atoms, 48 k-points, spin-polarised): 10 s on 4 vCPUs (AMD EPYC).", "PBEsol+U single point, 2 runs (14 atoms, spin-polarised): 10 s (225 k-points) and 14 s (288 k-points) on 16 vCPUs (AMD EPYC).", "PBEsol+U relaxation (14 atoms, 120 k-points, spin-polarised, 5 steps): 21 s on 16 vCPUs (AMD EPYC).", "PBEsol+U single point with band energies, 5 runs (14 atoms, 225 k-points, spin-polarised): from 7 s (bands at 6 k-points) to 26 s (bands at 168 k-points) on 16 vCPUs (AMD EPYC), summing to 65 s.", "PBEsol+U DFPT permittivity and Born charges with their ground state (14 atoms, 225 k-points, 1,200-point k-mesh for the field's response in a reduced basis, spin-polarised): 11 min on 32 vCPUs (Intel Xeon).", "phonopy, phonon spectrum and thermal properties from given force constants (7 atoms): 3 s on 4 vCPUs (AMD EPYC).", "phonopy, phonon density of states from given force constants (7 atoms): 3 s on 4 vCPUs (AMD EPYC).", "phonopy, phonon dispersion from given force constants (7 atoms): 2 s on 4 vCPUs (AMD EPYC).", "Together these used 160 vCPU-hours."]}}